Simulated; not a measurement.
{"formula": "Bi2Si3O9", "space_group": "P6_3/m", "property": "point defect", "of": {"defect": "F on O's site", "site": ["O", "12i", 0.0787, 0.6632, 0.6086]}, "method": {"name": "r²SCAN supercell at one k-point, searched from several starting structures in PBEsol, corrected for its size, and set against HSE06's band edges", "program": "VASP 6.6.1, with our DFT code for the band edges and the permittivity, and pydefect 0.10.1 for the correction", "known_error": "Twenty donors' levels were 0.15 eV from measured ones on average, but the seven deeper than 0.1 eV were 0.4 off and the worst 1.4; formation energies were 0.5 eV off for Schottky and Frenkel pairs, nearly all in halides, and a like calculation of neutral oxygen vacancies was 0.8 eV off."}, "notes": ["Charges from +1 to −1 were calculated, in a supercell of 84 atoms whose images lie 9.5 Å apart. There, at one mean-value k-point, away from Γ, VASP relaxed twelve defect structures with PBEsol, and then, with r²SCAN, the best at each charge that the defect held. A relaxation stops, often at its first step in the second functional, once it is predicted to gain under 4 meV more in the first or 8 meV in the second, and that gain is counted. One that runs out of steps may have up to 50 meV left. The size correction (after Kumagai and Oba) uses a static permittivity of 7.3 to 11.1 by axis. Of two sites it is on the one that is lowest at a charge of +1, by 1.23 eV in PBEsol. Its other charges were started only there, and on another site its levels may differ.", "Only the nearest neighbours are listed, so longer bonds may be left out. In such a compound of Bi, HSE06's gap may be too wide as well as too narrow, and the levels' depths err with it. The edges' error also passes into the formation energies of charged states, and of those with a shallow or localised carrier.", "The remaining notes are on the crystal's structure and ground state.", "With spin–orbit coupling a gap in r²SCAN is usually too narrow, so it needn't be nearer the real one than the gap without."], "structure": {"cell": {"a": 6.844, "c": 9.51}, "sites": [["Bi", "4f", "1/3", "2/3", 0.0252], ["Si", "6h", 0.2793, 0.0653, 0.25], ["O", "6h", 0.0565, 0.8102, 0.25], ["O", "12i", 0.0787, 0.6632, 0.6086]], "relaxed_in": "r²SCAN", "starting_structure": "a calculated one from the Materials Project"}, "values": {"host_band_gap_eV": 5.09, "stable_charges": [1, -1], "further_charges_may_be_stable": true, "transition_levels": [{"charges": "+1/-1", "above_valence_band_eV": 4.06, "below_conduction_band_eV": 1.02}], "formation_energy_with_fermi_level_at_valence_band_top_eV": {"+1": -1.84, "0": 2.31, "-1": 6.28}, "formation_energy_with_fermi_level_in_mid_gap_eV": 0.7, "growth_for_these_energies": {"favours_the_defect": "most", "chemical_potentials_from_elements_at_0_K_eV": {"F": -3.52, "O": -2.37}, "in_equilibrium_with": ["elemental Bi", "solid SiO₂ from the Materials Project", "solid Bi₄Si₃O₁₂ from the Materials Project", "solid Bi₇O₅F₁₁ from the Materials Project"]}, "capture_of_a_carrier": {"charge_before": -1, "captures": "hole", "zero_phonon_line_eV": 3.98, "relaxation_energy_eV": 2.18, "mean_phonon_energy_meV": null, "huang_rhys_factor": null, "classical_barrier_to_nonradiative_capture_eV": null, "emission_peak_if_radiative_eV": 1.79, "emission_width_at_300_K_eV": 0.87}}, "ground_state": {"method": "r²SCAN", "program": "our DFT code", "energy_above_hull_meV_per_atom": 3, "magnetic_order": "none"}, "notes_on_the_results": {"notes": ["Aligned by the mean electrostatic potential, HSE06's valence-band top lies 0.60 eV below r²SCAN's, and its conduction-band bottom 0.23 eV above r²SCAN's, whose gap is 4.26 eV with the supercell's settings. These values leave out spin–orbit coupling, which narrows the ground state's gap by 0.31 eV. Unless it is said below, a deep level stays put while those edges move, so its depth changes by that edge's shift.", "The level (+1/−1) takes more than one electron at once, but there the charge 0 lies 0.09 eV higher, so near that a negative U isn't shown.", "At a charge of +1, it has 1 Si at 1.64 Å, where O had 1 Si at 1.61 Å and 1 Bi at 2.15 Å (of which 1 Bi is now 2.54 Å away). At a charge of −1, it has 1 Si at 1.76 Å, where O had 1 Si at 1.61 Å and 1 Bi at 2.15 Å (of which 1 Bi is now 2.83 Å away), and lies 1.8 Å off the site.", "These energies put the crystal 3 meV per atom above its competing phases of other formulas, which is within the functional's error, so it is taken as level with them, which narrows the chemical potentials' range or fixes them.", "At a charge of −1 the defect can capture a hole from the valence-band top, which frees 3.98 eV. The atoms then rearrange, by 14.1 amu^½ Å in mass-weighted distance, and give 2.18 eV to phonons, so the emission peaks at 1.79 eV. Of that relaxation, 0.34 eV is the correction for the cell's size, mostly for the ions' polarisation beyond it. The motion and its forces are only those within the cell. An atom moves by 1.5 Å or more, so that distance is too long if a like site lies nearer. By the forces that set off that motion, the phonons' mean energy is 42 meV, and so the Huang–Rhys factor is 52. That makes the band 0.71 eV wide at half its height in the cold, and 0.87 eV at 300 K. The two states' parabolas cross 0.37 eV up, which is the classical barrier to capture without light. Any error in HSE06's gap passes into these energies. This capture is at the level (0/−1), 3.98 eV above the valence-band top and 1.11 eV below the conduction-band bottom. That isn't among the levels above, since the state at a charge of 0 misses being stable by 0.09 eV where it comes nearest. In that state, with one unpaired electron and 60% of the atoms' spin on one Bi, it has 1 Si at 1.62 Å, where O had 1 Si at 1.61 Å and 1 Bi at 2.15 Å (of which 1 Bi is now 2.68 Å away), and lies 0.3 Å off the site. One pair of parabolas doesn't describe so long a move, so the phonons' energy, the Huang–Rhys factor and the barrier can't be trusted. The hole is taken from its band's edge, though by this method it first traps itself in this crystal, by 0.31 eV, which would lower the zero-phonon line by as much. In our tests in GaN, this method's emission peaks were 0.15 to 0.9 eV too low.", "F₂ and O₂ are taken as no richer than at 1000 K and 1 bar, and all else is at 0 K. With the Fermi level less than 1.84 eV above the valence-band top its energy is below zero, so it would form until it had pushed the Fermi level back.", "The remaining notes are on the crystal's structure and ground state.", "Without spin–orbit coupling, a wide gap in r²SCAN of an oxide of Bi is typically within about 10% of the measured edge of absorption."]}, "run_times": {"this_property": ["Our DFT code, r²SCAN single point (28 atoms, 48 k-points): 11 s on 4 vCPUs (AMD EPYC).", "Our DFT code, r²SCAN single point (28 atoms, 144 k-points): 8 s on 16 vCPUs (AMD EPYC).", "Our DFT code, HSE06 single point (28 atoms, 18 k-points): 41 s on 16 vCPUs (AMD EPYC).", "Our DFT code, r²SCAN single point with band energies (28 atoms, 75 k-points, bands at 4 k-points): 20 s on 4 vCPUs (AMD EPYC).", "Our DFT code, r²SCAN DFPT Γ-point phonons, permittivity and Born charges with their ground state (28 atoms, 48 k-points, further k-points of its own for the field's response): 85 s on 16 vCPUs (Intel Xeon).", "pydefect, finite-size charge corrections, 12 runs: 2 to 3 s each on 4 vCPUs, summing to 27 s.", "Its runs, timed or not, include those on the perfect crystal, and any on an element, but not those behind its hull of competing phases."]}}